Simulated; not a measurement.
{"material": "amorphous In₀.₈Nb₀.₂O₁.₇ on Si", "family": "amorphous insulators on silicon, germanium and other cubic channels", "design": {"channel": "Si", "host": "In", "guest": "Nb", "share": 0.2, "nitrogen": 0}, "what": "one periodic stack of amorphous In₀.₈Nb₀.₂O₁.₇ and Si(001), with two interfaces", "formula": "In37Nb9O94Si88", "method": "A stack is periodic, with two abrupt interfaces on Si(001), and has no native oxide, interlayer, hydrogen or fixed charge. The insulator has just enough extra anions to take the electrons of the faces' cut bonds. The insulator was melted and quenched between the faces by the learned potential PET-MAD, with every mass set to 25 u, under restraints that keep the channel whole, its back bonds free of anions, the anions apart and the film unpolarised. Then r²SCAN relaxed it for up to about eight steps at one k-point, with the channel's inner planes held, and lined up the two sides by the potentials at their atoms. The insulator's edges are medians over 6 cells of the glass alone, which PET-MAD quenched and r²SCAN relaxed. They are from PBE0 with 1/ε∞ of exact exchange, in one snapshot of PET-MAD's zero-point and 300 K vibrations. The channel's edges are HSE06's at r²SCAN's lattice, with the valence edge raised as spin–orbit coupling raises r²SCAN's. The code is our DFT code, but for the channel's lattice and spin–orbit shift and the glass's ε∞, which are VASP's.", "check_against_measurements": {"summary": "This method failed its check, against internal photoemission from one group on 12 channels and photoemission from seven groups on silicon. Between channels, a change in the insulator's conduction edge over the channel's valence edge was 0.68 eV off (root mean square), where 0.5 was allowed and predicting no change gives 0.70. A change of insulator was 0.69 eV off for electrons, against 0.64, and 0.87 for holes, against 0.92. Without silica, both were about twice as far off as predicting no change. Against internal photoemission, the conduction edges of insulators other than silica lay 0.5 eV too low on silicon, on average, and 0.5 eV too high on germanium. Barriers for holes were 0.7 eV too high on average, and Al₂O₃'s and HfO₂'s on silicon 0.9 to 2.3 eV too high. Nine of the alloy channels weren't compared, SiGe among them. The channel's gap, which the barrier for electrons subtracts, is unchecked, as are the density, the permittivity and the bonds.", "properties": {}}, "caveats": ["The potential feels no long-range field, and it sets where the ions near the interface end up, and so the interface's dipole. Melting eight pairs again in r²SCAN moved their mean barriers by up to 0.7 eV, and the standard errors leave that out.", "A stack has a gap if r²SCAN gives it over 0.3 eV at its one k-point. The others are averaged in, and the mean is unsound if they are the majority.", "By our own rule, a cell is partly crystallised if its cations' strongest Bragg peak is over half a perfect crystal's. Glassy ones have 0.15 to 0.4 of it, and some lie between.", "The hybrid's gaps of these glasses can miss those of real films by about 2 eV either way. Silica's is 9.9 eV against a measured 8.9 (Afanas'ev and Stesmans, 2000)."], "this_stack": {"electron_barrier_ev": null, "hole_barrier_ev": null, "r2scan_gap_at_one_k_point_ev": 0.084}, "mean_of_all_stacks": {"electron_barrier_ev": null, "hole_barrier_ev": null, "percent_with_a_gap": 20.0}, "partly_crystallised": false, "strongest_bragg_peak_of_the_cations": 0.241, "mean_atom_of_the_channel_faces": {"bonds_to_insulator_anions": 2.188, "bonds_to_insulator_cations": 0.0, "bonds_along_the_face": 0.0, "share_with_under_four_bonds": 0.0}, "largest_force_left_ev_angstrom": 0.092, "quench_ps": 13.8, "structure_from_learned_potential": {"lattice_angstrom": [[10.88, 0.0, 0.0], [0.0, 10.88, 0.0], [0.0, 0.0, 32.404]], "sites_fractional": [["Si", 0.0199, 0.0364, 0.4214], ["Si", 0.2406, 0.2292, 0.4221], ["Si", 0.9935, 0.5024, 0.4117], ["Si", 0.2599, 0.797, 0.4333], ["Si", 0.4763, 0.9907, 0.4179], ["Si", 0.8083, 0.2837, 0.4309], ["Si", 0.5054, 0.5235, 0.4182], ["Si", 0.7246, 0.7229, 0.425], ["Si", 0.1329, 0.3738, 0.3782], ["Si", 0.3678, 0.1238, 0.3752], ["Si", 0.1215, 0.8821, 0.3829], ["Si", 0.3574, 0.6411, 0.3851], ["Si", 0.6071, 0.3819, 0.3767], ["Si", 0.8809, 0.1413, 0.3796], ["Si", 0.6271, 0.877, 0.3821], ["Si", 0.867, 0.634, 0.376], ["Si", 0.0054, 0.255, 0.3351], ["Si", 0.2449, 0.9952, 0.3356], ["Si", 0.0013, 0.7555, 0.3374], ["Si", 0.2529, 0.5061, 0.338], ["Si", 0.4959, 0.2474, 0.3348], ["Si", 0.7515, 0.0049, 0.3392], ["Si", 0.4974, 0.752, 0.3391], ["Si", 0.7485, 0.4992, 0.3357], ["Si", 0.125, 0.125, 0.2938], ["Si", 0.375, 0.375, 0.2938], ["Si", 0.125, 0.625, 0.2938], ["Si", 0.375, 0.875, 0.2938], ["Si", 0.625, 0.125, 0.2938], ["Si", 0.875, 0.375, 0.2938], ["Si", 0.625, 0.625, 0.2938], ["Si", 0.875, 0.875, 0.2938], ["Si", 0.0, 0.0, 0.2518], ["Si", 0.25, 0.25, 0.2518], ["Si", 0.0, 0.5, 0.2518], ["Si", 0.25, 0.75, 0.2518], ["Si", 0.5, 0.0, 0.2518], ["Si", 0.75, 0.25, 0.2518], ["Si", 0.5, 0.5, 0.2518], ["Si", 0.75, 0.75, 0.2518], ["Si", 0.125, 0.375, 0.2098], ["Si", 0.375, 0.125, 0.2098], ["Si", 0.125, 0.875, 0.2098], ["Si", 0.375, 0.625, 0.2098], ["Si", 0.625, 0.375, 0.2098], ["Si", 0.875, 0.125, 0.2098], ["Si", 0.625, 0.875, 0.2098], ["Si", 0.875, 0.625, 0.2098], ["Si", 0.0, 0.25, 0.1679], ["Si", 0.25, 0.0, 0.1679], ["Si", 0.0, 0.75, 0.1679], ["Si", 0.25, 0.5, 0.1679], ["Si", 0.5, 0.25, 0.1679], ["Si", 0.75, 0.0, 0.1679], ["Si", 0.5, 0.75, 0.1679], ["Si", 0.75, 0.5, 0.1679], ["Si", 0.125, 0.125, 0.1259], ["Si", 0.375, 0.375, 0.1259], ["Si", 0.125, 0.625, 0.1259], ["Si", 0.375, 0.875, 0.1259], ["Si", 0.625, 0.125, 0.1259], ["Si", 0.875, 0.375, 0.1259], ["Si", 0.625, 0.625, 0.1259], ["Si", 0.875, 0.875, 0.1259], ["Si", 0.0021, 0.0028, 0.0834], ["Si", 0.2579, 0.2444, 0.0825], ["Si", 0.0093, 0.496, 0.0806], ["Si", 0.2469, 0.7501, 0.0809], ["Si", 0.5006, 0.9944, 0.0855], ["Si", 0.7543, 0.2524, 0.083], ["Si", 0.4952, 0.4962, 0.0815], ["Si", 0.7601, 0.7379, 0.084], ["Si", 0.1451, 0.3725, 0.0378], ["Si", 0.3773, 0.1074, 0.0405], ["Si", 0.1188, 0.8778, 0.0385], ["Si", 0.3695, 0.6229, 0.0371], ["Si", 0.6157, 0.3567, 0.04], ["Si", 0.8945, 0.1425, 0.041], ["Si", 0.6133, 0.8495, 0.0503], ["Si", 0.8879, 0.6219, 0.0358], ["Si", 0.0399, 0.2371, 0.9941], ["Si", 0.2315, 0.0146, 0.9961], ["Si", 0.9593, 0.7923, 0.9974], ["Si", 0.2668, 0.4831, 0.9894], ["Si", 0.5458, 0.1738, 0.0021], ["Si", 0.7959, 0.033, 0.9904], ["Si", 0.5199, 0.7321, 0.9998], ["Si", 0.6869, 0.4933, 0.9898], ["Nb", 0.4272, 0.86, 0.8042], ["O", 0.1327, 0.1216, 0.9843], ["O", 0.9645, 0.9308, 0.7246], ["O", 0.1914, 0.5341, 0.8719], ["O", 0.0185, 0.4593, 0.5232], ["O", 0.3408, 0.0324, 0.5394], ["O", 0.3004, 0.7185, 0.8003], ["In", 0.8384, 0.0773, 0.504], ["O", 0.2732, 0.8079, 0.6006], ["O", 0.0543, 0.9673, 0.5656], ["Nb", 0.2245, 0.7559, 0.7443], ["O", 0.66, 0.4256, 0.945], ["In", 0.0822, 0.6278, 0.5019], ["O", 0.0535, 0.0312, 0.8873], ["O", 0.5206, 0.1117, 0.6167], ["O", 0.3545, 0.3, 0.6399], ["In", 0.8649, 0.3198, 0.6489], ["O", 0.3782, 0.8919, 0.4386], ["O", 0.7439, 0.7811, 0.775], ["O", 0.4951, 0.4171, 0.6982], ["O", 0.8861, 0.4107, 0.4309], ["In", 0.4511, 0.7194, 0.5943], ["In", 0.2139, 0.8845, 0.5434], ["In", 0.5077, 0.2183, 0.6728], ["O", 0.4603, 0.5221, 0.7976], ["Nb", 0.3951, 0.8894, 0.914], ["In", 0.1534, 0.684, 0.9181], ["O", 0.9471, 0.9913, 0.4616], ["In", 0.5396, 0.3581, 0.821], ["O", 0.3592, 0.0998, 0.6953], ["In", 0.8491, 0.733, 0.8937], ["O", 0.8781, 0.4662, 0.6917], ["O", 0.6472, 0.115, 0.5285], ["O", 0.2316, 0.8455, 0.6915], ["O", 0.7624, 0.7455, 0.4724], ["O", 0.6606, 0.3032, 0.4189], ["O", 0.4595, 0.4691, 0.8839], ["Nb", 0.924, 0.1297, 0.8956], ["In", 0.3492, 0.9493, 0.6508], ["Nb", 0.9853, 0.0948, 0.7534], ["O", 0.727, 0.3047, 0.5968], ["In", 0.5949, 0.4482, 0.5858], ["In", 0.1311, 0.9161, 0.8368], ["In", 0.3851, 0.4824, 0.5162], ["O", 0.5686, 0.1469, 0.732], ["O", 0.7523, 0.5173, 0.551], ["O", 0.1778, 0.555, 0.6317], ["O", 0.9399, 0.5291, 0.8688], ["In", 0.5119, 0.2536, 0.4789], ["O", 0.0147, 0.0298, 0.8036], ["In", 0.6105, 0.8131, 0.7035], ["In", 0.6144, 0.0882, 0.855], ["O", 0.0602, 0.7617, 0.8677], ["In", 0.0697, 0.6074, 0.8246], ["O", 0.6132, 0.6228, 0.4285], ["O", 0.8238, 0.1086, 0.7192], ["O", 0.7671, 0.7406, 0.5839], ["O", 0.6475, 0.0582, 0.9981], ["O", 0.3088, 0.6203, 0.7219], ["In", 0.8523, 0.5961, 0.6138], ["Nb", 0.5085, 0.3627, 0.9249], ["In", 0.701, 0.1157, 0.591], ["O", 0.233, 0.0795, 0.6229], ["O", 0.8294, 0.5282, 0.9992], ["O", 0.5355, 0.8168, 0.5442], ["O", 0.5426, 0.2548, 0.8772], ["O", 0.4919, 0.8234, 0.6494], ["In", 0.3315, 0.4848, 0.6633], ["O", 0.1509, 0.4842, 0.7824], ["In", 0.1339, 0.73, 0.6498], ["O", 0.8, 0.0668, 0.8641], ["O", 0.6996, 0.3989, 0.7514], ["O", 0.6137, 0.6231, 0.9852], ["In", 0.8169, 0.9413, 0.6801], ["O", 0.2838, 0.9682, 0.9509], ["In", 0.1305, 0.4558, 0.5781], ["O", 0.5282, 0.0662, 0.4591], ["O", 0.5088, 0.2071, 0.9551], ["In", 0.2002, 0.211, 0.6752], ["In", 0.8635, 0.4029, 0.8205], ["In", 0.6426, 0.6328, 0.7951], ["O", 0.4785, 0.8155, 0.9616], ["O", 0.0036, 0.7515, 0.9516], ["O", 0.485, 0.4492, 0.4623], ["O", 0.5324, 0.9699, 0.8972], ["O", 0.069, 0.6772, 0.7147], ["O", 0.8353, 0.9959, 0.6169], ["In", 0.0631, 0.1418, 0.5907], ["In", 0.3825, 0.1044, 0.7596], ["O", 0.468, 0.32, 0.541], ["Nb", 0.7183, 0.2238, 0.7477], ["O", 0.3781, 0.4158, 0.963], ["O", 0.6307, 0.6258, 0.7232], ["O", 0.2101, 0.784, 0.4821], ["O", 0.9039, 0.1807, 0.5547], ["In", 0.6812, 0.6903, 0.5269], ["O", 0.4506, 0.5421, 0.6177], ["O", 0.4933, 0.0225, 0.8092], ["O", 0.1868, 0.2765, 0.5691], ["O", 0.6913, 0.4789, 0.8301], ["O", 0.0739, 0.5897, 0.4412], ["O", 0.2381, 0.5714, 0.5374], ["O", 0.2055, 0.3903, 0.7051], ["O", 0.9483, 0.4355, 0.6034], ["O", 0.0015, 0.2807, 0.9468], ["O", 0.6709, 0.2117, 0.8046], ["In", 0.9169, 0.7555, 0.7543], ["O", 0.6942, 0.5243, 0.6424], ["O", 0.1585, 0.5259, 0.9565], ["O", 0.9547, 0.2824, 0.8658], ["O", 0.8386, 0.8873, 0.9923], ["O", 0.9182, 0.5594, 0.7808], ["O", 0.3375, 0.719, 0.9051], ["O", 0.6974, 0.2841, 0.6818], ["O", 0.4788, 0.8297, 0.7505], ["In", 0.5141, 0.9825, 0.5198], ["O", 0.131, 0.1319, 0.4354], ["In", 0.0324, 0.482, 0.7305], ["O", 0.2731, 0.9362, 0.7742], ["In", 0.0545, 0.4171, 0.9042], ["In", 0.8643, 0.3658, 0.5421], ["Nb", 0.6615, 0.4757, 0.6986], ["O", 0.9007, 0.2563, 0.7716], ["O", 0.0839, 0.7754, 0.7859], ["In", 0.3575, 0.1917, 0.5829], ["Nb", 0.9069, 0.8563, 0.576], ["O", 0.0179, 0.2079, 0.6493], ["O", 0.323, 0.2691, 0.4611], ["O", 0.8048, 0.9171, 0.5359], ["O", 0.3902, 0.2799, 0.7842], ["O", 0.9542, 0.7602, 0.6318], ["O", 0.1313, 0.1499, 0.7336], ["O", 0.8014, 0.2514, 0.4798], ["O", 0.0124, 0.7444, 0.5468], ["In", 0.3701, 0.6054, 0.8512], ["O", 0.5219, 0.5865, 0.5436], ["In", 0.3219, 0.4439, 0.7587], ["O", 0.3146, 0.9154, 0.859], ["O", 0.8377, 0.0881, 0.9464], ["O", 0.5192, 0.7446, 0.8358]]}, "structure_after_r2scan": {"lattice_angstrom": [[10.88, 0.0, 0.0], [0.0, 10.88, 0.0], [0.0, 0.0, 32.404]], "sites_fractional": [["Si", 0.0173, 0.0352, 0.4228], ["Si", 0.2397, 0.2258, 0.4229], ["Si", 0.9929, 0.496, 0.411], ["Si", 0.2584, 0.792, 0.4309], ["Si", 0.4745, 0.9859, 0.4168], ["Si", 0.8055, 0.281, 0.4294], ["Si", 0.504, 0.5214, 0.4177], ["Si", 0.7234, 0.7188, 0.4251], ["Si", 0.1339, 0.3701, 0.3784], ["Si", 0.3667, 0.1223, 0.3755], ["Si", 0.1182, 0.8816, 0.3832], ["Si", 0.3565, 0.6386, 0.3844], ["Si", 0.6044, 0.3826, 0.3751], ["Si", 0.8804, 0.1378, 0.3796], ["Si", 0.6275, 0.8739, 0.3823], ["Si", 0.8658, 0.6302, 0.3765], ["Si", 0.0047, 0.2532, 0.3352], ["Si", 0.2431, 0.9944, 0.3356], ["Si", 0.9995, 0.7536, 0.3374], ["Si", 0.2517, 0.5035, 0.3376], ["Si", 0.4945, 0.2456, 0.3345], ["Si", 0.751, 0.0033, 0.339], ["Si", 0.4974, 0.7503, 0.3387], ["Si", 0.7469, 0.4981, 0.3353], ["Si", 0.125, 0.125, 0.2938], ["Si", 0.375, 0.375, 0.2938], ["Si", 0.125, 0.625, 0.2938], ["Si", 0.375, 0.875, 0.2938], ["Si", 0.625, 0.125, 0.2938], ["Si", 0.875, 0.375, 0.2938], ["Si", 0.625, 0.625, 0.2938], ["Si", 0.875, 0.875, 0.2938], ["Si", 0.0, 0.0, 0.2518], ["Si", 0.25, 0.25, 0.2518], ["Si", 0.0, 0.5, 0.2518], ["Si", 0.25, 0.75, 0.2518], ["Si", 0.5, 0.0, 0.2518], ["Si", 0.75, 0.25, 0.2518], ["Si", 0.5, 0.5, 0.2518], ["Si", 0.75, 0.75, 0.2518], ["Si", 0.125, 0.375, 0.2098], ["Si", 0.375, 0.125, 0.2098], ["Si", 0.125, 0.875, 0.2098], ["Si", 0.375, 0.625, 0.2098], ["Si", 0.625, 0.375, 0.2098], ["Si", 0.875, 0.125, 0.2098], ["Si", 0.625, 0.875, 0.2098], ["Si", 0.875, 0.625, 0.2098], ["Si", 0.0, 0.25, 0.1679], ["Si", 0.25, 0.0, 0.1679], ["Si", 0.0, 0.75, 0.1679], ["Si", 0.25, 0.5, 0.1679], ["Si", 0.5, 0.25, 0.1679], ["Si", 0.75, 0.0, 0.1679], ["Si", 0.5, 0.75, 0.1679], ["Si", 0.75, 0.5, 0.1679], ["Si", 0.125, 0.125, 0.1259], ["Si", 0.375, 0.375, 0.1259], ["Si", 0.125, 0.625, 0.1259], ["Si", 0.375, 0.875, 0.1259], ["Si", 0.625, 0.125, 0.1259], ["Si", 0.875, 0.375, 0.1259], ["Si", 0.625, 0.625, 0.1259], ["Si", 0.875, 0.875, 0.1259], ["Si", 0.0026, 0.0028, 0.0836], ["Si", 0.2578, 0.2451, 0.0824], ["Si", 0.01, 0.4962, 0.0806], ["Si", 0.2462, 0.7508, 0.0813], ["Si", 0.5007, 0.9962, 0.0858], ["Si", 0.7549, 0.2521, 0.0833], ["Si", 0.494, 0.4961, 0.0814], ["Si", 0.7631, 0.7363, 0.0839], ["Si", 0.1452, 0.3743, 0.0375], ["Si", 0.3783, 0.1087, 0.0407], ["Si", 0.1188, 0.878, 0.0387], ["Si", 0.3682, 0.6258, 0.0374], ["Si", 0.6164, 0.3574, 0.0408], ["Si", 0.8955, 0.1431, 0.0418], ["Si", 0.6154, 0.8512, 0.0517], ["Si", 0.8901, 0.6207, 0.0359], ["Si", 0.0404, 0.2369, 0.995], ["Si", 0.2322, 0.015, 0.9972], ["Si", 0.9587, 0.7925, 0.9976], ["Si", 0.2649, 0.4892, 0.9901], ["Si", 0.5462, 0.1779, 0.0028], ["Si", 0.7987, 0.0339, 0.9912], ["Si", 0.5218, 0.7336, 0.0015], ["Si", 0.6885, 0.4941, 0.9912], ["Nb", 0.4271, 0.8734, 0.8039], ["O", 0.1354, 0.1235, 0.9846], ["O", 0.9525, 0.9326, 0.7201], ["O", 0.1882, 0.5401, 0.8698], ["O", 0.9944, 0.4702, 0.5217], ["O", 0.3242, 0.0213, 0.5415], ["O", 0.3025, 0.7307, 0.7975], ["In", 0.8244, 0.0746, 0.504], ["O", 0.2601, 0.811, 0.6036], ["O", 0.0358, 0.9681, 0.5711], ["Nb", 0.2203, 0.7272, 0.7436], ["O", 0.6585, 0.4314, 0.9458], ["In", 0.0735, 0.6321, 0.4997], ["O", 0.0609, 0.0447, 0.884], ["O", 0.495, 0.1001, 0.6198], ["O", 0.3383, 0.2994, 0.6401], ["In", 0.8404, 0.3191, 0.6462], ["O", 0.3777, 0.886, 0.4378], ["O", 0.756, 0.7678, 0.7796], ["O", 0.473, 0.4159, 0.7014], ["O", 0.8887, 0.4042, 0.4319], ["In", 0.4376, 0.7224, 0.5931], ["In", 0.1903, 0.8794, 0.5449], ["In", 0.4909, 0.2178, 0.6727], ["O", 0.4585, 0.5281, 0.7974], ["Nb", 0.4005, 0.8905, 0.9151], ["In", 0.1561, 0.693, 0.9171], ["O", 0.9459, 0.9927, 0.464], ["In", 0.5301, 0.3646, 0.8245], ["O", 0.3437, 0.1038, 0.6984], ["In", 0.856, 0.7378, 0.89], ["O", 0.8723, 0.4796, 0.6867], ["O", 0.6259, 0.112, 0.5278], ["O", 0.2245, 0.8396, 0.6968], ["O", 0.7623, 0.7401, 0.4728], ["O", 0.6617, 0.3053, 0.4158], ["O", 0.4509, 0.4661, 0.8829], ["Nb", 0.9317, 0.1386, 0.8969], ["In", 0.3374, 0.9533, 0.6523], ["Nb", 0.967, 0.0926, 0.7526], ["O", 0.6918, 0.2971, 0.6017], ["In", 0.5696, 0.4428, 0.5831], ["In", 0.1344, 0.9243, 0.8335], ["In", 0.3686, 0.4805, 0.5129], ["O", 0.5537, 0.1581, 0.7343], ["O", 0.6979, 0.4825, 0.5357], ["O", 0.1459, 0.556, 0.6315], ["O", 0.9358, 0.5443, 0.8725], ["In", 0.5097, 0.2482, 0.4824], ["O", 0.9929, 0.0169, 0.8011], ["In", 0.5949, 0.8141, 0.7006], ["In", 0.6186, 0.0941, 0.857], ["O", 0.064, 0.7715, 0.8668], ["In", 0.0645, 0.6122, 0.8243], ["O", 0.6107, 0.6198, 0.4301], ["O", 0.8014, 0.1048, 0.72], ["O", 0.7921, 0.703, 0.578], ["O", 0.6498, 0.0641, 0.9977], ["O", 0.3153, 0.6129, 0.7135], ["In", 0.8579, 0.5968, 0.6297], ["Nb", 0.5067, 0.3674, 0.9261], ["In", 0.6731, 0.1098, 0.5903], ["O", 0.212, 0.0793, 0.6259], ["O", 0.8329, 0.5258, 0.9995], ["O", 0.552, 0.8246, 0.5507], ["O", 0.5461, 0.2582, 0.88], ["O", 0.4754, 0.8219, 0.6502], ["In", 0.3079, 0.4841, 0.6591], ["O", 0.1735, 0.5475, 0.7726], ["In", 0.1261, 0.7399, 0.6491], ["O", 0.8046, 0.085, 0.8653], ["O", 0.6967, 0.4116, 0.7506], ["O", 0.6199, 0.6262, 0.9891], ["In", 0.807, 0.939, 0.6774], ["O", 0.2855, 0.9643, 0.9528], ["In", 0.1045, 0.4572, 0.5759], ["O", 0.5238, 0.0594, 0.4585], ["O", 0.5048, 0.212, 0.956], ["In", 0.1818, 0.2082, 0.6762], ["In", 0.8533, 0.3973, 0.8221], ["In", 0.6375, 0.6303, 0.7948], ["O", 0.488, 0.8157, 0.9624], ["O", 0.0032, 0.7565, 0.9512], ["O", 0.477, 0.446, 0.461], ["O", 0.5368, 0.9734, 0.899], ["O", 0.056, 0.6736, 0.7125], ["O", 0.81, 0.9872, 0.6149], ["In", 0.0375, 0.1442, 0.5925], ["In", 0.3754, 0.1175, 0.7626], ["O", 0.4455, 0.3202, 0.543], ["Nb", 0.7071, 0.2324, 0.7476], ["O", 0.3796, 0.425, 0.9646], ["O", 0.6144, 0.631, 0.7245], ["O", 0.208, 0.7757, 0.4788], ["O", 0.8801, 0.1844, 0.5553], ["In", 0.669, 0.6756, 0.5252], ["O", 0.4394, 0.5459, 0.619], ["O", 0.5014, 0.0296, 0.8116], ["O", 0.1627, 0.2759, 0.5717], ["O", 0.6868, 0.4818, 0.8326], ["O", 0.0759, 0.5817, 0.4403], ["O", 0.2217, 0.5643, 0.537], ["O", 0.1906, 0.387, 0.7062], ["O", 0.9182, 0.4357, 0.6002], ["O", 0.0021, 0.2824, 0.9475], ["O", 0.6634, 0.227, 0.8055], ["In", 0.9185, 0.7652, 0.7518], ["O", 0.677, 0.5294, 0.6438], ["O", 0.1583, 0.5317, 0.9561], ["O", 0.9568, 0.2946, 0.8673], ["O", 0.8359, 0.8861, 0.9943], ["O", 0.9315, 0.53, 0.7828], ["O", 0.3434, 0.7164, 0.9074], ["O", 0.6807, 0.2927, 0.6849], ["O", 0.4744, 0.8523, 0.7496], ["In", 0.4945, 0.971, 0.5177], ["O", 0.1288, 0.1304, 0.4361], ["In", 0.0277, 0.4823, 0.7274], ["O", 0.2722, 0.9668, 0.7858], ["In", 0.0497, 0.429, 0.9063], ["In", 0.844, 0.368, 0.5377], ["Nb", 0.6371, 0.4794, 0.6982], ["O", 0.8863, 0.2507, 0.772], ["O", 0.0802, 0.7767, 0.7848], ["In", 0.3347, 0.188, 0.5826], ["Nb", 0.8937, 0.851, 0.5754], ["O", 0.9933, 0.2068, 0.652], ["O", 0.3193, 0.264, 0.463], ["O", 0.796, 0.9117, 0.5352], ["O", 0.3765, 0.2905, 0.7887], ["O", 0.9395, 0.776, 0.6369], ["O", 0.1132, 0.1506, 0.7349], ["O", 0.7893, 0.2447, 0.4778], ["O", 0.0276, 0.7578, 0.5459], ["In", 0.369, 0.6131, 0.8508], ["O", 0.4927, 0.5977, 0.5425], ["In", 0.33, 0.4465, 0.7542], ["O", 0.3181, 0.9116, 0.8626], ["O", 0.8485, 0.0831, 0.9473], ["O", 0.5159, 0.7496, 0.8341]]}, "definitions": "The barrier for holes is the channel's valence edge less the insulator's, and that for electrons is the insulator's conduction edge less the channel's. By our own rule, the glass's valence edge passes over one filled level for every 20 anions, which in oxides usually puts it 0.2 to 0.7 eV under the highest, and with nitrogen can put it further. Its conduction edge passes over up to as many empty levels that are spread over fewer than ten atoms.", "notes_on_the_results": {"why_null": "Most of this design's stacks have no gap, so charge can cross their interfaces and pin the line-up. The mean barriers are left null, as are those of each stack with no gap."}, "run_times": ["r²SCAN and HSE06 on the channel's crystal in our DFT code (8 atoms): 26 s on 16 vCPUs (Intel Xeon).", "melt, quench and vibrations of the glass with PET-MAD, 6 runs (108 atoms): 2,076 to 2,560 s each on 4 vCPUs (AMD EPYC).", "r²SCAN relaxation of the glass in our DFT code, 6 runs (108 atoms): 312 to 765 s each on 16 vCPUs (AMD EPYC, Intel Xeon).", "levels of the glass in our DFT code, once with HSE06 and twice with dielectric-dependent PBE0, 6 runs (108 atoms): 258 to 495 s each on 16 vCPUs (AMD EPYC).", "melt and quench of the insulator on the channel with PET-MAD, 10 runs (228 atoms): 718 to 1,462 s each on 16 vCPUs (AMD EPYC, Intel Xeon).", "r²SCAN relaxation of the stack in our DFT code, 10 runs (228 atoms): 144 to 581 s each on 16 vCPUs (AMD EPYC, Intel Xeon)."]}